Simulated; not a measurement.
{"formula": "HfCoSb", "space_group": "F-43m", "property": "point defect", "of": {"defect": "Co vacancy"}, "method": {"name": "r²SCAN supercell at one k-point, searched from several starting structures in PBEsol, corrected for its size, and set against HSE06's band edges", "program": "VASP 6.6.1, with our DFT code for the band edges and the permittivity, and pydefect 0.10.1 for the correction"}, "notes": ["Charges from +3 to −1 were calculated, in a supercell of 48 atoms whose images lie 10.4 Å apart. There, at one mean-value k-point, away from Γ, VASP relaxed eleven defect structures with PBEsol, and then, with r²SCAN, the best at each charge that the defect held. A relaxation stops, often at its first step in the second functional, once it is predicted to gain under 4 meV more in the first or 8 meV in the second, and that gain is counted. One that runs out of steps may have up to 50 meV left. The size correction (after Kumagai and Oba) uses a static permittivity of 24.", "This method can miss carriers that trap themselves on low-spin Co in its oxides, so it may miss one on Co here, and a shallow level may in truth be deep.", "The remaining notes are on the crystal's structure and ground state.", "The gap in r²SCAN is typically 20 to 30% too narrow, by our tests."], "structure": {"cell": {"a": 6.028}, "sites": [["Hf", "4a", 0, 0, 0], ["Co", "4c", 0.25, 0.25, 0.25], ["Sb", "4b", 0.5, 0.5, 0.5]], "relaxed_in": "r²SCAN", "starting_structure": "a calculated one from the Open Quantum Materials Database"}, "values": {"host_band_gap_eV": 1.48, "stable_charges": [1, 0], "transition_levels": [{"charges": "+1/0", "above_valence_band_eV": 1.44, "below_conduction_band_eV": 0.03, "kind": "shallow donor"}], "formation_energy_with_fermi_level_at_valence_band_top_eV": {"+3": 0.48, "+2": 0.22, "+1": 0.03, "0": 1.47}, "formation_energy_with_fermi_level_in_mid_gap_eV": 0.76, "growth_for_these_energies": {"favours_the_defect": "most", "chemical_potentials_from_elements_at_0_K_eV": {"Co": -0.83}, "in_equilibrium_with": ["solid HfSb from the Materials Project"]}, "opposite_growth": {"chemical_potentials_from_elements_at_0_K_eV": {"Co": 0.0}, "in_equilibrium_with": ["elemental Co"], "adds_to_formation_energy_eV": 0.83}}, "ground_state": {"method": "r²SCAN", "program": "our DFT code", "energy_above_hull_meV_per_atom": 0, "magnetic_order": "none"}, "notes_on_the_results": {"notes": ["Aligned by the mean electrostatic potential, HSE06's valence-band top lies 0.15 eV below r²SCAN's, and its conduction-band bottom 0.03 eV above r²SCAN's, whose gap is 1.30 eV with the supercell's settings. These values leave out spin–orbit coupling, which narrows the ground state's gap by 0.03 eV. Unless it is said below, a deep level stays put while those edges move, so its depth changes by that edge's shift.", "The level (+1/0) is shallow: no deeper state of its electron was found by a search that began in PBEsol, and a hydrogen-like model with a calculated band mass of 1.5 free-electron masses binds it by roughly 0.034 eV.", "At a charge of +1, its 4 nearest Hf (at first 2.61 Å away) move about 0.05 Å inwards, and its 4 nearest Sb (at first 2.61 Å away) move by under 0.05 Å on average.", "At a charge of +3 and +2, where it isn't stable, the last carriers may be the band's own, which only so small a cell holds near the defect. HSE06 may make the gap of a non-magnetic compound of Co far too wide, as it does pyrite's by over 1 eV, so levels may lie nearer one edge or both than is given. The edges' error also passes into the formation energies of charged states, and of those with a shallow or localised carrier."], "on_the_method": {"known_error": "This sort of defect wasn't checked systematically, but donors' levels deeper than 0.1 eV were 0.4 eV from measured ones on average, and anion vacancies' 0.6 eV; formation energies were 0.5 eV off for Schottky and Frenkel pairs, nearly all in halides, and a like calculation of neutral oxygen vacancies was 0.8 eV off."}}, "run_times": {"this_property": ["Our DFT code, r²SCAN single point (3 atoms, 6×6×6 k-mesh): 4 s on 4 vCPUs (Intel Xeon).", "Our DFT code, HSE06 single point with band energies (3 atoms, 7×7×7 k-mesh, bands at 4 k-points): 31 s on 16 vCPUs (Intel Xeon).", "Our DFT code, r²SCAN single point with band energies (3 atoms, 7×7×7 k-mesh, bands at 4 k-points): 3 s on 4 vCPUs (Intel Xeon).", "Our DFT code, r²SCAN DFPT Γ-point phonons, permittivity and Born charges with their ground state (3 atoms, 7×7×7 k-mesh, further k-points of its own for the field's response): 13 s on 4 vCPUs (AMD EPYC).", "pydefect, finite-size charge corrections, 12 runs: 2 to 3 s each on 4 vCPUs (AMD EPYC), summing to 25 s.", "Its runs, timed or not, include those on the perfect crystal, and any on an element, but not those behind its hull of competing phases."]}}